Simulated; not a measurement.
{"formula": "YAlCO", "space_group": "P6_3mc", "property": "quasiparticle band gap", "method": {"name": "G₀W₀ from r²SCAN, without phonons or spin–orbit coupling, but for the values that name the coupling", "program": "dft", "known_error": "In our tests on 25 oxides such as SnO₂, CaO and LaAlO₃, G₀W₀ from r²SCAN missed 12 measured band gaps by 0.4 eV on average, either way, and lay 0.3 above 13 edges of absorption."}, "notes": ["For the gap with spin–orbit coupling, each band edge is moved as the coupling moves it in r²SCAN.", "The DFT code gives the quasiparticle levels, and our own scripts extrapolate them in plane waves and k-points and interpolate them onto a denser mesh of k-points."], "caution": "Some of these results are doubtful; see the notes after them.", "values": {"band_gap_eV": 2.53, "gap_type": "indirect", "valence_top_at": "Γ", "conduction_bottom_at": "M", "least_direct_gap_eV": 3.4, "least_direct_gap_at": "M", "numerical_error_eV": 0.07, "quasiparticle_weight_at_valence_top": 0.77, "quasiparticle_weight_at_conduction_bottom": 0.8, "gap_between_the_same_states_in_r²SCAN_eV": 1.67, "gap_between_the_same_states_with_bare_exchange_eV": 8.2, "band_gap_with_spin_orbit_eV": 2.53, "least_direct_gap_with_spin_orbit_eV": 3.4}, "structure": {"cell": {"a": 3.44, "c": 10.445}, "sites": [["Y", "2b", "1/3", "2/3", 0], ["Al", "2a", 0, 0, 0.2208], ["C", "2b", "1/3", "2/3", 0.65], ["O", "2a", 0, 0, 0.3929]], "relaxed_in": "r²SCAN", "starting_structure": "a calculated one, made by putting other elements into a structure from the Materials Project or the Crystallography Open Database and relaxing it with the learned potential PET-OMat"}, "ground_state": {"method": "r²SCAN", "program": "dft", "energy_above_hull_meV_per_atom": 23, "band_gap_eV": 1.67, "magnetic_order": "none"}, "notes_on_the_results": {"notes": ["Those differ slightly, which adds to the error of any difference between the runs, and can by itself fail a check.", "On 72 k-points, with the screening and the empty bands cut off at 100 eV, G₀W₀'s gap is an unconverged 2.33 eV. Extrapolating the mesh, from 32 and 72 points, changes that by +0.04 eV. Extrapolating the basis, by runs with harder PAW files and cutoffs of up to 260 eV on a coarser mesh, and by a remainder that is fitted to higher cutoffs in small cells, changes it by +0.16 eV. The numerical error is about ±0.07 eV, mostly from the basis.", "Spin–orbit coupling changes r²SCAN's gap by under 0.02 eV."]}, "run_times": {"this_property": ["G₀W₀@r²SCAN quasiparticle energies with their ground state, 3 runs (8 atoms, 267 bands, 100 eV screening cutoff): from 12 s (16 k-points) to 36 s (72 k-points) on 4 vCPUs (Intel Xeon), summing to 64 s.", "G₀W₀@r²SCAN quasiparticle energies with their ground state, 3 runs (8 atoms, 16 k-points): from 53 s (294 bands, 105 eV screening cutoff) to 7.9 min (1,051 bands, 260 eV screening cutoff) on 4 vCPUs (Intel Xeon), summing to 11 min.", "r²SCAN single point with band energies, 2 runs (8 atoms, 147 k-points): 5 s (bands at 10 k-points) and 7 s (bands at 1 k-point) on 4 vCPUs (Intel Xeon).", "r²SCAN+SOC single point with band energies (8 atoms, 147 k-points, with a search for the band edges over many further k-points): 6 s on 16 vCPUs (Intel Xeon).", "Together these used 52 vCPU-minutes."]}}